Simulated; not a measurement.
{"formula": "SrBi6O4(PO4)4", "space_group": "P-1", "property": "vacancy", "of": {"defect": "P vacancy", "site": ["P", "2i", 0.3456, 0.3982, 0.2576], "charge": 0}, "method": {"name": "r²SCAN supercell, relaxed in a fixed cell", "program": "dft", "known_error": "In 25 pure metals the vacancy's energy was 0.3 eV from the measured one on average and up to 1.1 eV off, and five vacancies other than O's in compounds with a gap were 0.2 to 1.1 eV too low; no alloy or metallic compound was checked, and of magnetic compounds only two oxides, whose O vacancies were 0.3 and 0.9 eV too high."}, "notes": ["It is in a supercell of 93 atoms that repeats every 10.1 Å.", "In the compound the chemical potential of P is at most its element's, and wherever it is lower, the vacancy costs less by as much.", "Only the neutral defect was calculated, though in a crystal with a gap a charged one may cost less.", "An element's sites are numbered in the order in which the structure lists them.", "The values leave out spin–orbit coupling.", "The remaining notes are on the crystal's structure and ground state.", "With spin–orbit coupling a gap in r²SCAN is usually too narrow, so it needn't be nearer the real one than the gap without."], "values": {"formation_energy_with_its_atom_put_in_its_element_eV": 11.96, "the_same_with_no_atom_moved_eV": 16.3, "element_as": "black P (space group Cmce; measured enthalpies usually start from red P or else from white P, which lies higher)", "change_of_net_moment_muB": 1.0}, "structure": {"cell": {"a": 6.979, "b": 7.625, "c": 9.215, "alpha": 107.25, "beta": 93.22, "gamma": 112.18}, "sites": [["Sr", "1a", 0, 0, 0], ["Bi", "2i", 0.1941, 0.6954, 0.6731], ["Bi", "2i", 0.3322, 0.1262, 0.5102], ["Bi", "2i", 0.4352, 0.7892, 0.0837], ["P", "2i", 0.0475, 0.2684, 0.7581], ["P", "2i", 0.3456, 0.3982, 0.2576], ["O", "2i", 0.0477, 0.7891, 0.4142], ["O", "2i", 0.1228, 0.8269, 0.1556], ["O", "2i", 0.1288, 0.261, 0.2782], ["O", "2i", 0.1493, 0.5005, 0.8333], ["O", "2i", 0.2123, 0.1779, 0.76], ["O", "2i", 0.3226, 0.9057, 0.9011], ["O", "2i", 0.353, 0.3261, 0.0844], ["O", "2i", 0.3737, 0.6196, 0.314], ["O", "2i", 0.4449, 0.9702, 0.6343], ["O", "2i", 0.4805, 0.6218, 0.6457]], "relaxed_in": "r²SCAN", "starting_structure": "a measured one from the Crystallography Open Database"}, "ground_state": {"method": "r²SCAN", "program": "dft", "energy_above_hull_meV_per_atom": 0, "magnetic_order": "none"}, "notes_on_the_results": {"notes": ["Of the sites that DFT relaxed, the cheapest is P2.", "Relaxing moves the nearest atoms: 4 O by between 0.19 Å inwards and 0.13 Å outwards. That counts only the distance from the site, and the whole move is up to 1.44 Å. The distances that shorten by 0.4 Å or more, to under 3.6 Å, are 1 O–O from 2.53 to 1.31 Å, 1 O–O from 2.54 to 1.45 Å, 1 Bi–O from 3.99 to 2.89 Å, 1 O–Sr from 4.16 to 3.59 Å, 2 Bi–O from 3.89 to 3.17 Å, 1 Bi–O from 4.50 to 3.27 Å and 6 more, which may include new bonds.", "The crystal's gap in r²SCAN is 4.15 eV, and the vacancy leaves 6.0 electrons in it, about 1.0 eV above the valence band (from 0.7 to 1.3 eV in this cell), and 1.0 empty states in it, about 2.4 eV above the valence band. Further filled levels lie up to about 0.2 eV above the valence band.", "A learned potential (PET-OMat) gave DFT its first guess. It also pushed the atoms around this vacancy to look for other minima, and the lowest that it reached in that way led DFT to the form that counts. Such a search can miss a still lower one. Ten further starting structures for DFT, on one of the sites, had a new bond or two between the vacancy's anions, or one anion moved into the empty site. Those gave no clearly lower form. Also relaxed: P2 from a starting structure with bonded anions, 0.07 eV higher (its largest move is O's 2.34 Å, its shortest new contact is O–O at 1.32 Å and its highest filled level lies about 1.3 eV above the valence band); P2 from a starting structure with an anion in the empty site, 0.13 eV higher (its largest move is O's 1.43 Å and its shortest new contact is O–O at 1.34 Å); P2 from a starting structure with bonded anions, 0.35 eV higher (its largest move is O's 1.47 Å and its shortest new contact is O–O at 1.32 Å); P2 from a starting structure with bonded anions, 0.39 eV higher; P2 from a starting structure with bonded anions, 0.55 eV higher; P2 from a starting structure with bonded anions, 0.63 eV higher; P2 from the undistorted crystal, 1.17 eV higher. A further site was relaxed only with that potential, which puts P1 higher, though it can misrank them.", "The remaining notes are on the crystal's structure and ground state.", "Without spin–orbit coupling, a wide gap in r²SCAN of an oxide of Bi is typically within about 10% of the measured edge of absorption."]}, "run_times": {"this_property": ["The learned potential PET-OMat, relaxations of a supercell with a vacancy (92 atoms, 2 defect positions): 2.3 min on 16 vCPUs (Intel Xeon).", "r²SCAN relaxation in a fixed cell, 25 runs (8 k-points): from 51 s (93 atoms, 7 steps) to 4.6 min (92 atoms, 22 steps) on 16 vCPUs, summing to 75 min.", "r²SCAN single point, 30 runs: from 11 s (31 atoms, 36 k-points) to 3.3 min (92 atoms, 12 k-points, spin-polarised) on 16 vCPUs, summing to 42 min.", "Together these used 32 vCPU-hours.", "Its runs, timed or not, include those on the perfect crystal, but not any shared ones behind its element's energy."]}}